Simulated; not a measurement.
{"formula": "Mg2NbMoO6", "space_group": "R3", "property": "band gap", "method": {"name": "HSE06, without phonons or spin–orbit coupling", "program": "our DFT code", "known_error": "In our one test on a magnet of a 4d or 5d metal HSE06's gap was about 2 eV wider than the measured one, and in 44 magnetic insulators of 3d metals it missed by 0.7 eV on average."}, "notes": ["Whether the gap is direct is judged in the zone of the magnetic cell, which is twice as large as the crystal's primitive cell and folds its bands.", "Excitations within a partly filled d shell can absorb light far below this gap.", "An atomic sphere holds only a third to three quarters of a 4d or 5d ion's spin.", "The remaining notes are on the crystal's structure and ground state.", "In r²SCAN+U, our DFT code puts Mo₂O₃, of which our lists have no measured sample, 0.2 eV per Mo below a mixture of Mo and MoO₂, with the metal at its fitted energy. VASP, whose U acts on other orbitals, puts it 0.1 eV above. So the energy of a reaction in which trivalent Mo changes its valence is unsure by a few tenths of an eV per Mo, which can bear on the energy above the hull.", "The gap in r²SCAN+U may be too narrow, but a U on Mo or W can also open a gap in a crystal that is really a metal.", "r²SCAN+U can choose the wrong magnetic order, or give one to a crystal that really has none."], "caution": "Some of these results are doubtful; see the notes after them.", "values": {"band_gap_eV": 2.52, "gap_type": "indirect", "least_direct_gap_eV": 2.56, "sizes_of_the_largest_moments_within_atomic_spheres_μB": {"Mo": 1.68}}, "structure": {"cell": {"a": 5.221, "c": 14.099}, "sites": [["Mg", "3a", 0, 0, 0], ["Mg", "3a", 0, 0, 0.4951], ["Nb", "3a", 0, 0, 0.2046], ["Mo", "3a", 0, 0, 0.7033], ["O", "9b", 0.0283, 0.3408, 0.2715], ["O", "9b", 0.0401, 0.6699, 0.7758]], "relaxed_in": "r²SCAN+U (U = 2.7 eV on Mo)", "starting_structure": "a calculated one from the Alexandria database"}, "ground_state": {"method": "r²SCAN+U", "program": "our DFT code", "energy_above_hull_meV_per_atom": 30, "band_gap_eV": 2.5, "magnetic_order": "antiferromagnetic"}, "notes_on_the_results": {"notes": ["HSE06 can hold up moments and open a false gap in a compound of a 4d or 5d metal that is really a metal, as many ruthenates and molybdates are."]}, "run_times": {"this_property": ["Our DFT code, HSE06 single point with band energies (20 atoms, 32 k-points, bands at 4 k-points, spin-polarised): 73 s on 16 vCPUs (AMD EPYC).", "Our DFT code, PBEsol+U single point (20 atoms, 16 k-points, spin-polarised): 7 s on 4 vCPUs (AMD EPYC).", "Our DFT code, HSE06 single point (20 atoms, 32 k-points, spin-polarised): 80 s on 16 vCPUs (AMD EPYC).", "Together these used 41 vCPU-minutes."]}}